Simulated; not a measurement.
{"material": "amorphous SiO₂/largely crystalline HfO₂ with an oxide layer of 50% C and 50% Gd", "family": "dipole layers between amorphous silica and largely crystalline hafnia", "design": {"dopant": "Gd", "codopant": "C", "share": 50}, "added_cations_1e14_per_cm2": {"C": 3.63, "Gd": 3.63}, "method": "Learned potentials made this structure. NEP89 quenched the two films, and PET-MAD relaxed them, and then, with every mass set to 25 u, melted the middle of the stack at 5000 K, held it at 3200 K for 4.5 ps, cooled it to 1400 K in 9 ps and then to 100 K, and relaxed it. r²SCAN in VASP at 420 eV (PAW, Γ point, dipole correction) then relaxed it for up to 12 steps, towards 0.12 eV/Å. Atoms tagged 0 stayed where the potentials put them, and those tagged 2 moved as one body. A threshold shift is the vacuum step of a blank, which is the same stack with a layer of HfO₂, less this stack's. The learned potential is poor for open 4f shells, so it melted Y in place of Gd, and only the DFT relaxation tells the two apart. There Gd is trivalent, with its 4f electrons held in the core, so their levels are left out of the gap. In trials with C alone, no chain of bonds joined the silica to the hafnia in 12 of 16 cells. The shift of such a cell is that of two separate faces with the oxide between them, and not of a bonded gate stack. About half of the carbon was free CO₂. Our DFT code has no PAW file of Eu, Gd or Yb with 4f in the core, so VASP calculated these cells. The undoped ones are our DFT code's.", "check_against_measurements": "This method missed its check: for six elements, differences between mean shifts were 0.32 V off, where 0.25 was allowed and predicting no change gives 0.44. That supports a large change's direction, and not its size. The other quantities are unchecked. No measured shift was compared for C. Measured with Gd alone, in other stacks: about −0.35 V from a cap of unknown dose, though +0.11 V without the gate's silicon overlayer (Caraveo-Frescas et al., Applied Physics Letters, 2012).", "limits": "There is no silicon channel, gate metal or fixed charge, and the layer was put at the interface by hand. The potentials have no explicit long-range electrostatics. PET-MAD's energies favour large dipoles more than r²SCAN's do, so it probably exaggerates differences between layers. The slab's free faces can set its gap. The melt's height is fixed by an assumed volume for each oxide, which the added thickness mostly repeats.", "note": "This is one small glass. Its step scatters from glass to glass by 0.6 to 1.2 V, depending on the layer, so only the mean of many is a prediction. A state's shares are of its weight inside VASP's PAW spheres, and another division would give other shares.", "zero_of_the_shifts": "The blank only adds HfO₂ to HfO₂, which should shift nothing, yet its vacuum step lies 0.26 ± 0.05 V from that of the stack with no layer, for an unknown cause. So the zero of these shifts is unsure by about that much, and those from the blank were mostly more negative than the measured ones.", "threshold_shift_of_all_cells_V": {"mean": -0.53, "standard_error": 0.09, "cells": 125, "mean_from_the_stack_with_no_layer": -0.276}, "r2SCAN": {"vacuum_step_hafnia_less_silica_eV": -0.899, "slab_gap_eV": 4.149, "highest_filled_state_shares": {"Si": 0.0, "O": 0.92, "Hf": 0.06, "Gd": 0.02, "C": 0.0}, "lowest_empty_state_shares": {"Si": 0.0, "O": 0.17, "Hf": 0.81, "Gd": 0.02, "C": 0.0}, "threshold_shift_V": -0.341, "largest_force_left_eV_per_angstrom": 0.191, "dopants": {"C": {"effective_coordination_number": 2.48, "oxygen_bond_angstrom": 1.228, "share_of_its_oxygens_on_Si": 0.0, "share_of_its_oxygens_on_Hf": 0.4}, "Gd": {"effective_coordination_number": 5.41, "oxygen_bond_angstrom": 2.305, "share_of_its_oxygens_on_Si": 0.27, "share_of_its_oxygens_on_Hf": 0.59}}, "Si_O_Si_bridges": 45, "oxygens_on_one_Si": 6, "O_O_bonds": 0}, "structure_from_the_learned_potentials": {"cell_angstrom": [10.5, 10.5, 30.0], "elements": "Si Si O O O O Si Si O Si Si Si O O Si O O O O O Si Si Si O Si Si O O Si Si O Si O O O O O Si Si O O O O O O O O O O O Si O Si O O O Si O O O Si O O O O O O O O Si Si O O O O O Hf Hf Hf O O O Hf O O O O O Hf O Hf O Hf O O O O Hf O O Hf O Hf Hf Hf O O Hf Hf O Hf O O O O O Hf O O O O O Hf Hf Hf O Hf O Hf O O O O O O Hf O O O O O Hf O Hf O O Gd O O O O O O Gd C O O C O Gd Gd C C O O O", "tags": "1110111010001000001010101001111100010000111001100100101001011110011001011121111112121222212121211222122211121122221211122121211222111122222211211111111111111111111111", "positions_angstrom": [[1.792, 10.368, 12.378], [8.138, 1.046, 9.332], [2.013, 5.778, 9.686], [2.651, 1.291, 7.312], [3.606, 6.761, 12.834], [8.019, 9.49, 12.417], [3.884, 8.252, 12.223], [8.625, 1.405, 6.202], [2.623, 9.021, 12.956], [2.862, 2.906, 7.242], [1.826, 6.92, 8.595], [10.411, 3.842, 6.153], [2.411, 1.125, 13.104], [6.499, 3.457, 7.476], [7.624, 4.631, 7.52], [4.256, 3.054, 6.321], [7.015, 5.874, 6.696], [8.949, 10.359, 5.78], [7.944, 5.0, 13.794], [7.37, 8.236, 5.654], [9.188, 0.11, 12.129], [3.783, 0.12, 7.349], [2.62, 4.33, 10.083], [3.461, 9.398, 6.318], [6.914, 8.412, 11.905], [7.291, 8.768, 8.86], [8.755, 1.414, 7.846], [8.797, 3.065, 15.304], [9.725, 2.273, 14.247], [7.947, 3.953, 10.362], [8.904, 1.351, 13.154], [3.878, 5.123, 12.734], [2.096, 7.242, 5.449], [6.136, 8.044, 7.97], [7.091, 1.838, 5.716], [2.736, 4.586, 13.751], [9.135, 4.276, 7.065], [0.604, 6.722, 5.936], [6.324, 7.329, 6.507], [3.176, 3.6, 8.701], [0.178, 3.314, 13.301], [0.186, 10.056, 12.501], [7.548, 2.428, 9.946], [7.843, 4.937, 9.083], [9.776, 2.42, 5.57], [7.231, 8.123, 10.334], [1.513, 8.406, 9.186], [1.421, 3.504, 6.736], [3.222, 7.095, 7.772], [9.406, 4.006, 11.041], [3.409, 7.758, 6.294], [8.639, 8.682, 7.901], [6.816, 5.37, 12.766], [4.869, 7.239, 5.785], [3.61, 8.198, 10.647], [10.0, 7.893, 5.671], [8.78, 8.806, 6.253], [2.126, 10.413, 10.788], [7.026, 10.352, 9.108], [6.874, 4.525, 11.406], [0.253, 4.228, 11.904], [5.381, 8.888, 12.359], [1.436, 3.6, 10.928], [5.224, 0.85, 7.125], [3.758, 9.966, 8.81], [0.541, 5.734, 12.382], [3.804, 4.588, 11.199], [0.204, 5.249, 5.316], [0.657, 6.54, 7.554], [2.725, 9.281, 9.82], [5.748, 2.313, 6.604], [9.139, 0.505, 10.534], [3.432, 0.702, 18.931], [6.226, 2.326, 21.048], [7.942, 2.468, 24.679], [6.082, 10.43, 15.329], [8.426, 5.012, 15.679], [7.579, 6.144, 18.891], [4.859, 7.584, 20.536], [0.921, 0.696, 19.071], [3.699, 5.893, 20.71], [2.692, 5.973, 24.672], [10.089, 7.813, 20.53], [10.383, 2.471, 24.622], [3.534, 7.54, 18.832], [7.944, 5.967, 24.674], [2.685, 9.472, 24.676], [10.337, 7.724, 22.665], [9.088, 7.72, 24.252], [6.193, 7.784, 18.804], [6.501, 9.468, 23.151], [9.099, 2.497, 20.19], [9.089, 0.717, 24.254], [0.939, 6.123, 21.011], [7.614, 4.215, 22.862], [8.998, 5.888, 20.375], [1.022, 2.387, 21.071], [3.835, 0.719, 24.252], [5.087, 0.718, 22.667], [7.616, 0.716, 22.866], [2.209, 2.351, 19.312], [5.088, 7.717, 22.665], [3.835, 7.721, 24.249], [3.838, 4.22, 24.253], [10.135, 0.837, 20.592], [6.308, 9.341, 21.004], [9.129, 5.36, 17.711], [1.252, 5.973, 23.146], [7.322, 9.428, 19.3], [3.908, 4.518, 16.37], [6.502, 5.967, 23.15], [7.615, 7.719, 22.864], [5.087, 4.218, 22.669], [10.339, 0.719, 22.666], [1.01, 9.403, 20.968], [10.384, 5.972, 24.619], [10.443, 6.872, 17.24], [3.445, 4.21, 18.54], [3.786, 9.397, 20.666], [2.365, 7.723, 22.857], [2.367, 0.722, 22.86], [5.967, 5.055, 18.561], [6.501, 2.465, 23.152], [10.089, 4.162, 20.603], [1.249, 9.473, 23.146], [8.838, 7.889, 18.628], [4.927, 0.794, 20.492], [10.379, 9.473, 24.621], [1.252, 2.471, 23.148], [2.69, 2.472, 24.677], [7.346, 2.593, 17.6], [8.962, 9.652, 20.504], [6.966, 6.197, 16.438], [2.544, 9.332, 17.093], [5.126, 9.468, 24.619], [9.089, 4.216, 24.249], [5.132, 2.468, 24.625], [5.134, 5.972, 24.625], [7.937, 9.468, 24.684], [2.366, 4.221, 22.862], [6.384, 6.147, 20.945], [2.174, 5.977, 19.372], [10.338, 4.217, 22.663], [2.37, 9.506, 19.246], [2.534, 2.882, 17.046], [3.281, 7.67, 15.772], [1.457, 6.512, 14.108], [1.582, 5.913, 17.384], [6.156, 0.42, 18.923], [0.912, 7.766, 18.986], [4.395, 1.516, 15.33], [5.348, 4.964, 13.369], [3.683, 2.489, 20.603], [4.947, 6.451, 17.118], [5.237, 0.713, 15.324], [10.067, 6.137, 15.351], [1.116, 8.16, 15.846], [7.915, 1.607, 17.747], [1.048, 4.154, 19.286], [5.155, 4.176, 20.437], [2.175, 2.526, 14.618], [2.348, 8.405, 16.264], [3.305, 3.889, 17.265], [0.38, 1.547, 15.081], [8.547, 0.622, 17.846], [6.974, 6.965, 12.578]]}, "structure_after_r2SCAN": {"cell_angstrom": [10.5, 10.5, 30.0], "elements": "Si Si O O O O Si Si O Si Si Si O O Si O O O O O Si Si Si O Si Si O O Si Si O Si O O O O O Si Si O O O O O O O O O O O Si O Si O O O Si O O O Si O O O O O O O O Si Si O O O O O Hf Hf Hf O O O Hf O O O O O Hf O Hf O Hf O O O O Hf O O Hf O Hf Hf Hf O O Hf Hf O Hf O O O O O Hf O O O O O Hf Hf Hf O Hf O Hf O O O O O O Hf O O O O O Hf O Hf O O Gd O O O O O O Gd C O O C O Gd Gd C C O O O", "tags": "1110111010001000001010101001111100010000111001100100101001011110011001011121111112121222212121211222122211121122221211122121211222111122222211211111111111111111111111", "positions_angstrom": [[1.836, 10.235, 12.401], [8.157, 1.022, 9.332], [2.034, 5.768, 9.679], [2.651, 1.291, 7.312], [3.76, 6.662, 12.738], [8.086, 9.375, 12.4], [3.964, 8.169, 12.18], [8.625, 1.405, 6.202], [2.662, 8.86, 12.945], [2.862, 2.906, 7.242], [1.826, 6.92, 8.595], [10.411, 3.842, 6.153], [2.418, 0.978, 13.168], [6.499, 3.457, 7.476], [7.624, 4.631, 7.52], [4.256, 3.054, 6.321], [7.015, 5.874, 6.696], [8.949, 10.359, 5.78], [8.138, 4.951, 13.628], [7.37, 8.236, 5.654], [9.255, -0.019, 12.086], [3.783, 0.12, 7.349], [2.637, 4.315, 10.078], [3.461, 9.398, 6.318], [6.946, 8.341, 11.894], [7.291, 8.768, 8.86], [8.755, 1.414, 7.846], [8.769, 2.901, 15.153], [9.822, 2.164, 14.194], [7.952, 3.916, 10.336], [9.034, 1.195, 13.13], [3.988, 5.024, 12.703], [2.096, 7.242, 5.449], [6.136, 8.044, 7.97], [7.091, 1.838, 5.716], [2.806, 4.517, 13.683], [9.135, 4.276, 7.065], [0.604, 6.722, 5.936], [6.324, 7.329, 6.507], [3.176, 3.6, 8.701], [0.226, 3.21, 13.23], [0.239, 9.876, 12.439], [7.548, 2.392, 9.934], [7.843, 4.937, 9.083], [9.776, 2.42, 5.57], [7.249, 8.091, 10.317], [1.525, 8.398, 9.204], [1.421, 3.504, 6.736], [3.222, 7.095, 7.772], [9.416, 3.913, 10.989], [3.409, 7.758, 6.294], [8.639, 8.682, 7.901], [6.889, 5.293, 12.746], [4.869, 7.239, 5.785], [3.67, 8.153, 10.608], [10.0, 7.893, 5.671], [8.78, 8.806, 6.253], [2.21, 10.357, 10.83], [7.026, 10.352, 9.108], [6.868, 4.478, 11.366], [0.264, 4.136, 11.851], [5.428, 8.866, 12.337], [1.458, 3.536, 10.874], [5.224, 0.85, 7.125], [3.758, 9.966, 8.81], [0.558, 5.649, 12.282], [3.851, 4.512, 11.166], [0.204, 5.249, 5.316], [0.657, 6.54, 7.554], [2.765, 9.246, 9.822], [5.748, 2.313, 6.604], [9.165, 0.435, 10.506], [3.869, 0.01, 18.92], [6.683, 1.65, 20.991], [8.414, 1.795, 24.607], [6.155, 9.834, 15.49], [8.627, 4.831, 15.521], [7.983, 5.552, 18.892], [5.296, 6.954, 20.49], [1.359, 0.005, 19.018], [4.159, 5.263, 20.593], [3.164, 5.3, 24.601], [10.537, 7.167, 20.5], [10.855, 1.798, 24.55], [3.929, 6.943, 18.779], [8.416, 5.294, 24.602], [3.157, 8.799, 24.604], [10.809, 7.05, 22.593], [9.56, 7.047, 24.18], [6.603, 7.159, 18.808], [6.973, 8.795, 23.08], [9.591, 1.834, 20.139], [9.561, 0.044, 24.182], [1.402, 5.449, 20.95], [8.086, 3.541, 22.79], [9.501, 5.193, 20.249], [1.49, 1.699, 21.008], [4.307, 0.046, 24.18], [5.559, 0.045, 22.595], [8.089, 0.042, 22.794], [2.618, 1.623, 19.232], [5.56, 7.044, 22.593], [4.307, 7.048, 24.177], [4.31, 3.547, 24.181], [10.583, 0.158, 20.547], [6.767, 8.7, 20.965], [9.399, 4.895, 17.51], [1.724, 5.3, 23.074], [7.769, 8.785, 19.272], [4.146, 3.839, 16.089], [6.974, 5.294, 23.079], [8.088, 7.046, 22.792], [5.559, 3.545, 22.597], [10.811, 0.046, 22.594], [1.464, 8.738, 20.928], [10.856, 5.299, 24.547], [10.794, 6.356, 17.212], [3.959, 3.882, 18.309], [4.247, 8.733, 20.639], [2.837, 7.05, 22.786], [2.839, 0.049, 22.788], [6.513, 4.383, 18.392], [6.973, 1.792, 23.08], [10.589, 3.489, 20.547], [1.721, 8.799, 23.074], [9.261, 7.283, 18.628], [5.385, 0.146, 20.426], [10.852, 8.799, 24.549], [1.724, 1.798, 23.076], [3.162, 1.799, 24.606], [8.004, 1.892, 17.578], [9.416, 8.988, 20.49], [7.156, 5.907, 16.258], [3.059, 8.81, 17.092], [5.598, 8.795, 24.547], [9.561, 3.543, 24.177], [5.604, 1.795, 24.554], [5.606, 5.299, 24.553], [8.409, 8.795, 24.612], [2.838, 3.548, 22.79], [6.864, 5.496, 20.859], [2.588, 5.345, 19.283], [10.81, 3.544, 22.591], [2.829, 8.827, 19.225], [2.957, 2.262, 17.128], [3.535, 7.149, 15.659], [1.564, 6.481, 13.95], [1.881, 5.302, 17.318], [6.606, -0.232, 18.876], [1.332, 7.134, 18.957], [4.57, 1.01, 15.116], [5.441, 4.833, 13.38], [4.152, 1.878, 20.417], [5.21, 5.814, 17.06], [5.361, 0.165, 15.309], [10.303, 5.928, 15.274], [1.425, 7.778, 15.986], [8.508, 0.874, 17.76], [1.56, 3.48, 19.237], [5.641, 3.526, 20.312], [2.357, 2.443, 14.664], [2.714, 7.922, 16.267], [3.689, 3.329, 17.152], [0.479, 1.556, 15.124], [9.075, -0.164, 17.9], [6.943, 6.895, 12.561]]}, "run_times": ["melt and quench of 2 cells with the learned potential PET-MAD, 64 runs (166 atoms): 3,452 to 7,091 s each on 4 vCPUs (AMD EPYC).", "r²SCAN relaxation in VASP, 126 runs (166 atoms): 1,033 to 8,499 s each on 16 vCPUs (AMD EPYC, Intel Xeon).", "HSE06 single point in VASP, 4 runs (166 atoms): 1,476 to 3,916 s each on 16 vCPUs (AMD EPYC)."]}